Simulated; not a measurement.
{"formula": "Ag2Cr2O7", "space_group": "C2/m", "property": "spin–orbit splittings at the band edges", "method": {"name": "r²SCAN with spin–orbit coupling", "program": "dft", "known_error": "In our tests on 11 semiconductors with no atom heavier than tellurium, r²SCAN's split-off energies were typically 5% under the measured ones (in Carrier and Wei, arXiv:cond-mat/0403409), while its gaps are usually too narrow, and its spin splittings have had only one test against measurement (Sakano et al., arXiv:1205.3005)."}, "notes": ["The bands, and so the gap, were made self-consistent with spin–orbit coupling, with no atom moved.", "The crystal has an inversion, which with time reversal keeps every level twofold, so no band's spins are split.", "Coordinates of k are in the reciprocal axes of the conventional cell.", "The remaining notes are on the crystal's structure and ground state.", "The gap in r²SCAN is typically 20 to 30% too narrow, by our tests."], "structure": {"cell": {"a": 7.335, "b": 9.064, "c": 4.885, "beta": 103.07}, "sites": [["Ag", "4g", 0, 0.3042, 0], ["Cr", "4i", 0.2157, 0, 0.4097], ["O", "2c", 0, 0, 0.5], ["O", "4i", 0.3776, 0, 0.6987], ["O", "8j", 0.23, 0.147, 0.2245]], "relaxed_in": "r²SCAN", "starting_structure": "a calculated one from the Alexandria database"}, "values": {"r²SCAN_gap_without_the_coupling_eV": 1.12, "r²SCAN_gap_with_the_coupling_eV": 1.11, "valence_top_at": "zone-boundary point k = (0, 0, 0.5)", "conduction_bottom_at": "near k = (0.51, 0.04, −0.22)", "valence_spin_splitting_meV": 0, "valence_spin_splitting_coefficient_α_eV_Å": 0, "conduction_spin_splitting_meV": 0, "conduction_spin_splitting_coefficient_α_eV_Å": 0}, "ground_state": {"method": "r²SCAN", "program": "dft", "energy_above_hull_meV_per_atom": 0, "magnetic_order": "none"}, "notes_on_the_results": {"notes": ["Without the coupling, neither edge is a threefold level that lies clear of the other bands, so no split-off energy is given."]}, "run_times": {"this_property": ["r²SCAN+SOC single point with band energies (11 atoms, 60 k-points, with a search for the band edges over many further k-points): 10 s on 16 vCPUs (AMD EPYC)."]}}